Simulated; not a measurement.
{"formula": "Hf5RuZn4", "space_group": "P4/mmm", "property": "optical response and colour of a metal", "method": {"name": "r²SCAN", "program": "dft", "known_error": "In our tests on 21 metals, its reflectance near 633 nm missed the measured one by 4 percentage points in the median, but by 19 to 28 in copper, TiN and AuAl₂, and in an earlier test by 38 in VN."}, "notes": ["The spectrum is that of independent particles, without local fields or spin–orbit coupling. The free electrons' damping isn't calculated, but taken as 0.1 eV. The transitions between bands are smeared by 0.1 eV, and their lifetimes, which would smooth peaks and dips, are left out.", "A reflectance is a flat surface's at normal incidence, and the colour is that of its mirror reflection in daylight. They and ε are means over polarisations. The film is free-standing and has that mean ε, and the sunlight is AM1.5G. The sphere is far smaller than the wavelength, and a value for a range is a mean over photon energy.", "The lowest plasmon is taken as the first energy at which ε₁ rises through zero with an ε₂ under 2, or under 5 if that zero is sharp. The strongest peak of energy loss can lie far higher. Over 8 eV ε₁ often grazes zero, so the plasmon can be many eV wide, and another zero could have counted. Its energy hasn't been tested against measurement."], "values": {"unscreened_plasma_energy_of_free_electrons_eV": 2.19, "least_unscreened_plasma_energy_over_polarisations_eV": 2.04, "polarisation_of_plasmon_and_onset": "none, as they are those of the mean ε", "lowest_plasmon_eV": 15.8, "interband_onset_eV": null, "reflectance_percent": {"450 nm": 53, "550 nm": 56, "633 nm": 58, "650 nm": 58}, "permittivity_at_633_nm": {"ε1": 3.0, "ε2": 29}, "interband_ε2": {"0.5 eV": 39, "0.75 eV": 32, "1 eV": 32, "1.25 eV": 27, "1.5 eV": 28, "2 eV": 28, "3 eV": 14, "5 eV": 9.5}, "colour_CIELAB": {"L*": 80, "a*": 0, "b*": 3, "C*": 3}, "sunlight_absorbed_by_an_opaque_piece_percent": 44, "daylight_through_a_10_nm_film_percent": 18, "width_of_hyperbolic_range_eV": 0.0, "absorption_of_a_small_sphere_in_water_um2_per_um3": {"400 to 700 nm": 13, "700 to 1350 nm": 3.6}, "mean_interband_ε2_from_800_to_2500_nm": 30}, "structure": {"cell": {"a": 3.262, "c": 16.421}, "sites": [["Hf", "1a", 0, 0, 0], ["Hf", "2g", 0, 0, 0.2007], ["Hf", "2g", 0, 0, 0.4027], ["Ru", "1d", 0.5, 0.5, 0.5], ["Zn", "2h", 0.5, 0.5, 0.1002], ["Zn", "2h", 0.5, 0.5, 0.3005]], "relaxed_in": "r²SCAN", "starting_structure": "a calculated one from the Alexandria database"}, "ground_state": {"method": "r²SCAN", "program": "dft", "energy_above_hull_meV_per_atom": 20, "magnetic_order": "none"}, "notes_on_the_results": {"notes": ["The free electrons' plasma energy is 2.19 eV (2.3 across c and 2.0 along c). The mean ε₁ first rises through zero at 0.40 eV, but with an ε₂ of 52 that is too damped to count as a plasmon. The lowest zero that is sharp, or has little loss, is the plasmon at 15.80 eV.", "Up to 8 eV, the mean ε₂ of the transitions between bands has a local peak of 34 at 1.7 eV. It is already over 1 at 0.3 eV, the lowest energy that is looked at, so no onset is given. A clear window, in which it stays under 1 just above the plasmon, is looked for only where the plasmon lies under 5 eV.", "At 633 nm, depending on the polarisation, it reflects 57% across c and 60% along c, a contrast of 3 points.", "The absorption of a small sphere of it in water has no strong, clear peak between 0.5 and 5 eV, but rises to 56 μm² per μm³ by 5 eV. The sphere's plasmon needs ε₁ near −3.5 and a small ε₂.", "From 7.60 eV to 8 eV, the highest that is looked at, ε₁ is negative for one polarisation and positive for another, and that is the widest of several such stretches. But to count as hyperbolic it has to be larger in size than ε₂ in both, and no such range is 0.05 eV wide. Within that stretch it comes nearest at 7.76 eV, where ε is 0.62 + 5.3i across c and −0.81 + 5.3i along c."]}, "run_times": {"this_property": ["r²SCAN single point with independent-particle optics (10 atoms, 507 k-points, 180 bands, k·p interpolation between the k-points): 1.8 min on 4 vCPUs (AMD EPYC)."]}}